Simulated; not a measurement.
{"formula": "CaAgSnTe3", "space_group": "P2_1/m", "property": "Bader charges", "method": {"name": "r²SCAN+rVV10, with Bader's analysis of the density", "program": "our DFT code", "known_error": "In our tests on over 100 crystals, our DFT code's and VASP's mean charges of an element differed by 0.01 e in the median, and by about 0.3 e at most, in perchlorates, where our DFT code's match a calculation with all the electrons."}, "notes": ["Sites are numbered by element in the order of the structure's list, and are given only where an element's atoms differ by 0.05 e or more.", "A Bader charge is not an oxidation state: in a salt it's usually smaller, and in an alloy it also counts how the atoms share the space.", "Our own script averages the atoms' charges, and gives any maximum of the density on a bond between two like atoms of a non-metal or metalloid to those atoms.", "Electrons between the atoms, as in an electride, count as an atom's unless the density has a maximum there.", "The values leave out spin–orbit coupling."], "structure": {"cell": {"a": 8.769, "b": 4.373, "c": 9.402, "beta": 102.02}, "sites": [["Ag", "2e", 0.0729, 0.25, 0.0752], ["Ca", "2e", 0.1694, 0.25, 0.7449], ["Sn", "2e", 0.6605, 0.25, 0.6494], ["Te", "2e", 0.1038, 0.25, 0.3822], ["Te", "2e", 0.5842, 0.25, 0.3218], ["Te", "2e", 0.7344, 0.25, 0.9816]], "relaxed_in": "r²SCAN+rVV10", "starting_structure": "a calculated one from the Alexandria database"}, "values": {"mean_charges_e": {"Ag": 0.02, "Ca": 1.47, "Sn": 0.8, "Te": -0.76}, "charges_of_unlike_sites_e": {"Te1": -0.88, "Te2": -0.81, "Te3": -0.6}, "mean_basin_volumes_Å3": {"Ag": 20.6, "Ca": 15.2, "Sn": 22.9, "Te": 39.2}}, "ground_state": {"method": "r²SCAN+rVV10", "program": "our DFT code", "energy_above_hull_meV_per_atom": 111, "magnetic_order": "none"}, "run_times": {"this_property": ["Our DFT code, r²SCAN+rVV10 single point with Bader charges (12 atoms, 252 k-points): 23 s on 16 vCPUs (Intel Xeon)."]}}